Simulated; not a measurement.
{"subject": "Segregation of Ti in place of Si to the coincidence interface of C54 TiSi2(001) with bcc Ta(110)", "series": ["Guests in place of Si at the coincidence interface of C54 TiSi2(001) with bcc Ta(110), in which the guest changes", "Ti in place of Si at the interfaces of TiSi2 (C54), in which the other material or the faces that meet changes"], "method": "Plane-wave PAW r²SCAN, at a cutoff of 360 eV, with no spin–orbit coupling, zero-point energy or entropy. The periodic cell has 168 sites and one guest for every 1.18 nm² of the interface, 8.2 Å from its images. Its size is fixed, and its second interface, whose atoms are held, is 13.0 Å away across the TiSi2. The learned potential PET-MAD proposed forms at the interface from 108 starts. r²SCAN relaxed 8 of those forms, mostly the likeliest to be lowest. The perfect crystal, in a cell of 96 sites, was searched likewise. A guest beside a vacancy wasn't tried, and a large one may lie lower there. Nor was it tried on the sites of the Ta or inside that, where it may lie lower. Relaxations ran to 0.015 eV/Å, looser than the program's default, on 3 k-points with a Gaussian smearing of 0.25 eV. Each energy is a single point on 22 k-points, at a smearing of 0.15 eV, with a search for lower electronic states, extrapolated to no smearing. In those the program solves a few k-points and interpolates to the rest, which isn't its default, and the search's trials take a coarser mesh. The other cells' meshes are about as dense. The other methods are such single points on r²SCAN's lowest structures, scaled to their own volume of TiSi2: PBEsol (330 eV, lengths × 0.996) and RPBE (330 eV, lengths × 1.0114). Neighbours are an element's atoms up to 1.25 times as far as its nearest. A segregation energy is a form's energy less that of the guest's lowest form in the perfect crystal, so a negative one means that the interface binds it. Whether the guest would dissolve or precipitate isn't tested.", "known_errors": "In our tests on 6 cases at interfaces, twice the area moved the lowest segregation energy by 0.04 eV on average (8% of the mean size, and at most 0.11 eV), and the change in the work of separation by 0.07 eV on average (8% of the mean size, and at most 0.18 eV). Harder searches on other potentials found a form over 0.05 eV lower, in the bulk or at the interface, in none of 20 random cases, and on the faces in 4 of 20. None of those tests had a compound wire or SiO2. ", "lab_check": "Too few measurements could be compared to pass or fail our segregation energies at interfaces. Against the only one, a loosely measured enthalpy at Al's interface with Al₂O₃, r²SCAN bound the guest too weakly, by 57% of the measured size.", "clean_interface": {"method": "r²SCAN", "surface_cells_of_wire_and_partner": [6, 15], "angle_between_their_shortest_lattice_vectors_deg": 10.7, "wire_strain_percent": 0, "partner_principal_strains_percent": [1.6, 0.2], "wire_thickness_A": 13.0, "partner_thickness_A": 9.3, "wire_atoms_in_a_full_layer": 18, "wire_atoms_added_at_the_interface": 0, "wires_outer_layers": [{"atoms": 18, "spacing_from_the_partners_first_layer_A": 2.25}], "pairs_across_the_interface": {"Si-Ta": {"shortest_A": 2.52, "within_3.37_A": {"pairs_per_nm2": 28.8, "mean_A": 2.77}}, "Ti-Ta": {"shortest_A": 2.63, "within_3.96_A": {"pairs_per_nm2": 22.9, "mean_A": 3.26}}}, "work_of_separation_J_m2": 3.99, "work_of_adhesion_against_a_perfect_face_J_m2": 3.99, "work_of_parting_one_layer_within_the_wire_J_m2": 2.99, "found_by": "learned potentials' searches over translations and the number of the wire's formula units, with the lowest forms relaxed in r²SCAN. The orientation and termination were chosen, and the interface was kept sharp."}, "in_the_perfect_crystal": [{"form": "in place of Si", "r²SCAN": {"site_without_the_guest": {"neighbours": "5 Si at a mean 2.66 Å and 5 Ti at a mean 2.67 Å", "Voronoi_volume_A3": 13.9}, "guest_to_neighbours_A": {"Si": [2.6, 2.61, 2.71, 2.71, 2.74, 3.05, 3.05, 3.19, 3.19], "Ti": [2.62, 2.62, 2.77, 2.82, 2.83]}, "guest_Voronoi_volume_A3": 14.4, "largest_move_of_the_host_A": 0.1, "guest_Bader_charge_e": 1.01, "guest_Hirshfeld_moment_muB": 0.0}, "PBEsol": {"guest_Hirshfeld_moment_muB": 0.0}, "RPBE": {"guest_Hirshfeld_moment_muB": 0.0}}], "at_the_interface": [{"form": "in place of Si, 2.6 Å from the plane", "such_places_per_nm2": 0.85, "r²SCAN": {"site_without_the_guest": {"neighbours": "6 Si at a mean 2.73 Å and 5 Ti at a mean 2.82 Å", "Voronoi_volume_A3": 15.1}, "guest_off_that_site_A": 0.63, "guest_to_neighbours_A": {"Si": [2.49, 2.6, 2.73, 2.75, 2.77, 2.77, 2.97], "Ti": [2.73, 2.9, 3.02, 3.16, 3.19]}, "guest_Voronoi_volume_A3": 15.7, "largest_move_of_the_host_A": 0.38, "guest_Bader_charge_e": 1.14, "guest_Hirshfeld_moment_muB": 0.0, "segregation_energy_eV": -2.01}, "PBEsol": {"guest_Hirshfeld_moment_muB": 0.0}, "RPBE": {"guest_Hirshfeld_moment_muB": 0.0}}, {"form": "in place of Si, 1.2 Å from the plane", "such_places_per_nm2": 0.85, "r²SCAN": {"site_without_the_guest": {"neighbours": "4 Si at a mean 2.73 Å, 3 Ta at a mean 2.64 Å and 2 Ti at a mean 2.75 Å", "Voronoi_volume_A3": 15.7}, "guest_off_that_site_A": 0.65, "guest_to_neighbours_A": {"Si": [2.47, 2.61, 2.68, 2.76, 2.8], "Ta": [2.78, 2.91, 3.35, 3.35], "Ti": [2.84, 3.13, 3.14]}, "guest_Voronoi_volume_A3": 16.4, "largest_move_of_the_host_A": 0.28, "guest_Bader_charge_e": 1.08, "guest_Hirshfeld_moment_muB": 0.0, "segregation_energy_eV": -1.76}}, {"form": "in place of Si, 0.9 Å from the plane", "such_places_per_nm2": 0.85, "r²SCAN": {"site_without_the_guest": {"Voronoi_volume_A3": 15.8}, "guest_to_neighbours_A": {"Si": [2.57, 2.62, 2.69, 2.75, 3.18], "Ti": [2.74, 2.76, 3.05], "Ta": [2.82, 2.84, 3.2, 3.25]}, "guest_Voronoi_volume_A3": 16.2, "largest_move_of_the_host_A": 0.14, "guest_Bader_charge_e": 1.08, "guest_Hirshfeld_moment_muB": 0.0, "segregation_energy_eV": -0.93}}, {"form": "in place of Si, 3.4 Å from the plane", "such_places_per_nm2": 0.85, "r²SCAN": {"site_without_the_guest": {"neighbours": "6 Si at a mean 2.73 Å and 5 Ti at a mean 2.69 Å", "Voronoi_volume_A3": 14.2}, "guest_to_neighbours_A": {"Si": [2.63, 2.63, 2.69, 2.71, 2.71, 2.79, 3.09, 3.27], "Ti": [2.64, 2.71, 2.87, 2.88, 2.9]}, "guest_Voronoi_volume_A3": 14.8, "largest_move_of_the_host_A": 0.22, "guest_Bader_charge_e": 1.06, "guest_Hirshfeld_moment_muB": 0.0, "segregation_energy_eV": -0.75}}, {"form": "in place of Si, 1.1 Å from the plane (the tightest site)", "such_places_per_nm2": 0.85, "r²SCAN": {"site_without_the_guest": {"neighbours": "5 Si at a mean 2.56 Å, 4 Ti at a mean 2.69 Å and 1 Ta at a mean 2.52 Å", "Voronoi_volume_A3": 12.9}, "guest_off_that_site_A": 0.72, "guest_to_neighbours_A": {"Si": [2.45, 2.55, 2.62, 2.64, 2.71], "Ta": [2.56], "Ti": [2.69, 2.89, 2.93, 3.14]}, "guest_Voronoi_volume_A3": 15.0, "largest_move_of_the_host_A": 0.5, "guest_Bader_charge_e": 0.99, "guest_Hirshfeld_moment_muB": 0.0, "segregation_energy_eV": -0.72}}, {"form": "in place of Si, 3.4 Å from the plane", "such_places_per_nm2": 0.85, "r²SCAN": {"site_without_the_guest": {"neighbours": "7 Si at a mean 2.78 Å and 5 Ti at a mean 2.69 Å", "Voronoi_volume_A3": 14.0}, "guest_to_neighbours_A": {"Si": [2.61, 2.65, 2.67, 2.68, 2.72, 2.82, 3.09], "Ti": [2.64, 2.71, 2.82, 2.85, 2.94]}, "guest_Voronoi_volume_A3": 14.7, "largest_move_of_the_host_A": 0.23, "guest_Bader_charge_e": 1.07, "guest_Hirshfeld_moment_muB": 0.0, "segregation_energy_eV": -0.68}}, {"form": "in place of Si, 1.0 Å from the plane (the roomiest site)", "such_places_per_nm2": 0.85, "r²SCAN": {"site_without_the_guest": {"neighbours": "3 Ta at a mean 2.74 Å, 4 Ti at a mean 2.79 Å and 6 Si at a mean 3.12 Å", "Voronoi_volume_A3": 16.3}, "guest_off_that_site_A": 0.54, "guest_to_neighbours_A": {"Si": [2.58, 2.62, 2.8, 2.96, 2.96], "Ta": [2.74, 2.99, 3.28, 3.31], "Ti": [2.8, 2.82, 2.95, 3.23]}, "guest_Voronoi_volume_A3": 16.7, "largest_move_of_the_host_A": 0.23, "guest_Bader_charge_e": 1.03, "guest_Hirshfeld_moment_muB": 0.0, "segregation_energy_eV": -0.53}}], "lowest_form": {"segregation_energy_eV": {"r²SCAN": -2.01, "PBEsol": -1.85, "RPBE": -1.84}, "agreement": "The methods agree on the sign. In r²SCAN, PBEsol and RPBE the interface binds the guest. They span 0.17 eV, or 8% of the largest."}, "cohesion": {"method": "The cell is parted between its two materials by 13 Å of vacuum, with a dipole correction, and relaxed. The change in the work of separation is the guest's energy on the faces less that in its lowest form at the interface (Rice and Wang's measure), so a positive one strengthens it and a negative one embrittles it. This is ideal brittle parting, with no plasticity, and it matters only as far as the guest gathers there. r²SCAN relaxed 8 of the potential's forms on the faces. The two materials stay joined at the cell's second interface.", "lab_check": "This sort missed its lab check, of the sign of a guest's effect on adhesion. With the guest in the lowest form that counted on either face, r²SCAN (in some cases r²SCAN+rVV10) had the right sign in 12 of 13 cases where it lowers a measured adhesion, and in 6 of 11 where it raises one (3 of 11 before we found values on oxides' faces unsound, and stopped counting them). With the guest kept on the wire's face those were 9 of 13 and 9 of 11. Most of the measurements are loose, and a bare face can be far more reactive than a real one.", "doubts": ["Some of these results are doubtful; see the notes after them."], "with_the_guest_on_the_face_of_the_wire": {"form": "in place of Si, 0.6 Å beneath the outermost plane of the face of TiSi2, though open to the vacuum", "r²SCAN": {"site_without_the_guest": {"neighbours": "3 Si at a mean 2.53 Å and 2 Ti at a mean 2.58 Å"}, "guest_off_that_site_A": 1.45, "guest_to_neighbours_A": {"Si": [2.47, 2.52, 2.59, 2.68, 2.71, 2.83], "Ti": [2.78, 3.03]}, "largest_move_of_the_host_A": 1.2, "guest_Bader_charge_e": 1.17, "guest_Hirshfeld_moment_muB": 0.0, "change_in_work_function_eV": 0.05, "segregation_energy_eV": -2.17}, "PBEsol": {"guest_Hirshfeld_moment_muB": 0.0}, "RPBE": {"guest_Hirshfeld_moment_muB": 0.0}, "change_in_work_of_separation_eV_per_guest": {"r²SCAN": -0.17, "PBEsol": -0.06, "RPBE": -0.11}}, "with_the_guest_on_the_face_of_the_other_material": {"form": "1.9 Å beyond the outermost plane of the face of Ta, with one Si site left empty on the other face", "r²SCAN": {"site_without_the_guest": {"neighbours": "5 Si at a mean 2.60 Å and 4 Ti at a mean 2.72 Å", "Voronoi_volume_A3": 14.2}, "guest_to_neighbours_A": {"Ta": [2.64, 2.64, 3.04, 3.05]}, "largest_move_of_the_host_A": 0.33, "guest_Bader_charge_e": 0.51, "guest_Hirshfeld_moment_muB": 1.63, "change_in_work_function_eV": -0.62}, "PBEsol": {"guest_Hirshfeld_moment_muB": 0.95}, "RPBE": {"guest_Hirshfeld_moment_muB": 1.27}}, "notes_on_the_results": {"doubts": ["A form that counts on the faces moves three or more of the host's atoms by over 0.6 Å in this narrow cell, so its energy may depend on the coverage. ", "The clean TiSi2 parts more easily within itself, so this isn't where the joint would break, and its own atoms may also gain by staying on the other face."]}}, "structure": {"about": "The lowest form at the interface, relaxed in r²SCAN, in Å, from the guest outwards. The interface is normal to z.", "cell": [[7.115, 4.132, 0.0], [-7.2, 12.397, 0.0], [-0.696, -0.147, 22.299]], "atoms": "Ti 0.00 0.00 0.00; Si 0.35 -1.74 1.75; Si 0.09 2.51 -0.71; Ti -2.37 1.12 -0.76; Si -1.64 0.89 1.99; Si 2.11 -1.51 -0.90; Si 1.51 1.63 1.65; Si -2.20 -1.53 -0.72; Ti 2.52 1.21 -0.75; Si -0.03 -1.54 -2.54; Ti -0.02 1.09 -2.81; Ti -0.13 -3.13 -0.47; Ti 2.78 -0.75 1.35; Ta 0.52 0.13 3.62; Si 2.32 -0.26 -2.93; Si -2.43 -0.27 -2.84; Ti -1.11 3.30 1.42; Ti -3.52 -0.80 1.39; Si -2.39 -3.07 1.31; Si -3.73 1.85 1.08; Si -2.38 2.51 -2.83; Si 2.35 2.51 -2.89; Si 1.15 -4.00 1.73; Si 2.33 3.87 -0.74; Si -2.47 3.84 -0.66; Ta -2.41 -0.50 3.96; Si 4.60 -0.42 -0.68; Si -0.09 3.82 -2.84; Ti 2.33 -3.07 -2.84; Ti -2.41 -3.06 -2.80; Ta -0.91 -2.94 3.69; Ta 1.91 -2.28 3.78; Ta -1.03 2.55 3.99; Ta 3.34 0.81 3.66; Si 2.19 -4.49 -0.61; Si 1.34 4.60 1.56; Ti -1.20 -1.00 -4.89; Si 1.17 0.40 -5.02; Ta 1.78 3.20 3.73; Si -0.09 -4.44 -2.78; Ti -0.06 5.21 -0.66; Si 3.89 -3.01 1.98; Si -1.26 1.75 -4.91; Ti 4.47 -3.02 -0.70; Si -4.83 2.52 -0.86; Si 1.10 -2.39 -4.96; Ta -3.87 2.06 3.59; Ti -1.30 -5.35 1.48; Ti -4.81 1.11 -2.89; Si 4.73 -1.67 -2.88; Si -3.65 4.29 1.61; Si -0.06 -5.85 -0.69; Ti 1.13 3.15 -5.01; Si -3.56 0.41 -4.94; Ta -0.23 -1.33 6.06; Ti 3.52 -1.01 -5.03; Si -1.17 -3.73 -4.91; Si 3.50 1.71 -4.96; Si -1.26 6.00 1.61; Ta 4.73 -1.66 3.98; Ta 1.14 1.70 6.08; Ti -2.46 5.22 -2.83; Ta -1.74 1.13 6.16; Ti 3.43 -5.46 1.43; Ta 0.51 -5.37 3.81; Ta 2.60 -0.73 6.06; Ta -2.45 5.13 3.75; Ta 0.35 5.66 3.77; Si 2.37 -5.79 -2.80; Si -1.23 4.57 -4.95; Si -4.88 3.89 -2.89; Ti -3.62 3.14 -4.94; Ti -6.04 3.09 1.34; Si 0.93 -6.71 1.59; Ta 3.32 -4.71 3.97; Si 4.67 -4.44 -2.85; Si -2.46 6.59 -0.69; Ti -4.86 5.19 -0.65; Si -1.22 0.39 -7.03; Ta -3.15 -1.89 6.14; Si -0.06 6.56 -2.90; Si 3.56 -3.71 -5.01; Si 5.95 -3.91 1.04; Ti 1.15 -5.12 -4.96; Ta 1.19 -3.79 6.12; Ti 1.13 -1.02 -7.18; Ta -0.32 4.19 6.13; Si 1.06 1.72 -7.16; Si -1.22 -2.39 -6.99; Ta -4.58 0.59 6.07; Ta -1.61 -4.29 6.13; Ti -0.04 -7.17 -2.89; Ta -3.19 3.58 6.09; Ti -1.16 3.12 -6.99; Si 1.08 5.90 -5.04; Ta -5.27 4.57 3.78; Si -0.05 7.90 -0.87; Si 3.53 0.39 -7.15; Ti -3.70 -0.98 -7.01; Ta 4.05 -3.25 6.12; Si 5.85 -2.40 -5.02; Si -3.65 1.74 -7.05; Si 1.22 -3.75 -7.12; Ta 6.15 -4.20 3.55; Si 3.48 -2.40 -7.22; Ta 0.47 0.20 8.38; Si -3.70 5.92 -4.93; Si 1.19 4.56 -7.17; Ta -2.42 -0.35 8.46; Ti -1.23 -5.10 -7.12; Ta 1.88 -2.24 8.37; Ta -1.04 2.66 8.41; Ta -0.93 -2.80 8.40; Ti -1.30 7.29 -5.00; Si -6.00 4.54 -5.02; Ta 3.32 0.82 8.41; Ta -6.03 3.06 6.08; Si -3.64 4.55 -7.00; Ta -1.73 6.65 6.05; Ta -0.24 -6.85 6.07; Ta 1.85 3.26 8.40; Ta 2.60 -6.35 6.13; Si -1.28 5.89 -7.14; Si -0.36 -0.33 -9.34; Si -2.46 -1.73 -8.90; Ti 3.57 -5.14 -7.12; Ti -2.44 1.06 -9.13; Ta -3.87 2.12 8.45; Ti 2.25 0.91 -9.25; Ti -0.08 -2.97 -9.22; Si 1.12 -6.48 -7.15; Ta 4.79 -1.66 8.35; Si -0.16 2.68 -9.49; Ti -5.99 3.17 -7.21; Si 2.32 -1.79 -9.48; Ta 0.48 -5.31 8.42; Si -2.41 3.85 -8.90; Si 5.97 -3.72 -7.21; Ta 0.37 5.70 8.36; Ta -2.48 5.10 8.41; Ta 3.29 -4.82 8.35; Si 2.39 3.57 -9.49; Si 4.70 -0.23 -9.36; Si 2.41 -4.62 -9.29; Si -4.51 2.45 -9.36; Ti -0.01 5.34 -9.25; Ta -0.13 -1.30 10.71; Ta 1.20 1.81 10.65; Si -0.07 -5.66 -9.29; Ti 4.72 -3.07 -9.36; Ta -5.32 4.58 8.38; Ta -1.64 1.10 10.78; Ta 2.65 -0.71 10.73; Ta 6.18 -4.23 8.36; Ta -0.36 4.13 10.65; Ta 1.22 -3.68 10.77; Ta -3.03 -1.81 10.91; Ta 4.02 -3.23 10.32; Ti -4.80 5.09 -9.22; Si -2.46 6.48 -9.36; Ta -1.62 -4.40 10.70; Ta -4.64 0.72 10.78; Ta -3.25 3.61 10.91; Si -0.07 8.04 -9.49; Ta 2.55 -6.19 10.70; Ta -6.15 3.12 10.69; Ta -1.80 6.65 10.73; Ta -0.28 -6.90 10.76"}, "run_times": ["relaxations with the learned potential PET-MAD, which propose the guest's sites, 3 runs (96 to 168 atoms): 223 to 542 s each on 16 vCPUs (AMD EPYC).", "r²SCAN relaxation, 26 runs (96 to 168 atoms): 70 to 1,495 s each on 8 vCPUs (AMD EPYC, Intel Xeon).", "r²SCAN single point, with a search for lower electronic states, in the DFT code, 2 runs (96 atoms): 284 to 387 s each on 8 vCPUs (AMD EPYC).", "PBEsol stresses of the perfect crystal, for its lattice, in the DFT code (6 atoms): 76 s on 16 vCPUs (AMD EPYC).", "PBEsol single point, with a search for lower electronic states, in the DFT code, 2 runs (96 atoms): 183 to 220 s each on 8 vCPUs (AMD EPYC).", "RPBE stresses of the perfect crystal, for its lattice, in the DFT code (6 atoms): 59 s on 16 vCPUs (AMD EPYC).", "RPBE single point, with a search for lower electronic states, in the DFT code, 2 runs (96 atoms): 164 to 217 s each on 8 vCPUs (AMD EPYC, Intel Xeon).", "r²SCAN single point, with a search for lower electronic states, in the DFT code, 12 runs (168 atoms): 42 to 93 s each on one H200.", "PBEsol single point, with a search for lower electronic states, in the DFT code, 5 runs (168 atoms): 20 to 33 s each on one H200.", "RPBE single point, with a search for lower electronic states, in the DFT code, 5 runs (168 atoms): 22 to 28 s each on one H200.", "r²SCAN relaxation, 2 runs (168 atoms): 15 to 17 s each on one H100.", "r²SCAN single point, with a search for lower electronic states, in the DFT code (168 atoms): 75 s on one H100.", "r²SCAN relaxation, in which at least one calculation stopped for want of memory: 534 s on 8 vCPUs (Intel Xeon).", "r²SCAN relaxation (168 atoms): 33 s on one H200.", "PBEsol single point, with a search for lower electronic states, in the DFT code (168 atoms): 27 s on one H100.", "RPBE single point, with a search for lower electronic states, in the DFT code (168 atoms): 29 s on one H100."]}